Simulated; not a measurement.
{"formula": "Si2(CN2)N2", "space_group": "Aea2", "property": "point defect", "of": {"defect": "Ti on C's site"}, "method": {"name": "r²SCAN supercell at one k-point, searched from several starting structures in PBEsol, relaxed in VASP, given its energies by single points in our DFT code, corrected for its size, and set against HSE06's band edges, with VASP's changes of energy in a larger supercell of 168 atoms", "program": "VASP 6.6.1 for the supercells' structures, with our DFT code for their energies, our DFT code for the band edges and the permittivity, and pydefect 0.10.1 for the correction", "known_error": "Twenty-nine levels of Ti to Cu, nearly all in tetrahedral semiconductors, were 0.2 eV from measured ones on average, but both in gaps of over 3.5 eV were 0.8 too high; formation energies were 0.5 eV off for Schottky and Frenkel pairs, nearly all in halides, and a like calculation of neutral oxygen vacancies was 0.8 eV off; those tests had no larger supercell. This method failed a later check on 3d metals on a host atom's site, though it would have passed without the cases in Ge. It missed 8 of 35 measured levels, and we allowed at most a fifth. With each missed one put at a band edge, it was off by 19% of the gap on average, and a guess of mid-gap by 23%. That leaves out 10 more, which it hadn't been run for. Of the 19 in hosts other than Ge it missed 1, and was off by 10%, against that guess's 24%. All those tests but the oxygen vacancies' had VASP's energies for the supercells, and not our DFT code's. The cells weren't relaxed again in our DFT code, which would usually change the energies only slightly. A capture's relaxation and emission peak are more sensitive to that."}, "notes": ["Charges from +2 to −4 were calculated, in a supercell of 84 atoms whose images lie 10.9 Å apart. There, at one mean-value k-point, away from Γ, VASP relaxed 32 defect structures with PBEsol, and then, with r²SCAN, the best at each charge that the defect held. A relaxation stops, often at its first step in the second functional, once it is predicted to gain under 4 meV more in the first or 8 meV in the second, and that gain is counted. One that runs out of steps may have up to 50 meV left. The size correction (after Kumagai and Oba) uses a static permittivity of 4.9 to 8.8 by axis.", "The remaining notes are on the crystal's structure and ground state.", "The gap in r²SCAN is typically 20 to 30% too narrow, by our tests."], "caution": "Some of these results are doubtful; see the notes after them.", "values": {"host_band_gap_eV": 5.77, "stable_charges": [2, 1, 0, -1, -2, -3, -4], "transition_levels": [{"charges": "+2/+1", "above_valence_band_eV": 0.01, "below_conduction_band_eV": 5.76}, {"charges": "+1/0", "above_valence_band_eV": 1.61, "below_conduction_band_eV": 4.16}, {"charges": "0/-1", "above_valence_band_eV": 4.29, "below_conduction_band_eV": 1.48}, {"charges": "-1/-2", "above_valence_band_eV": 4.38, "below_conduction_band_eV": 1.39}, {"charges": "-2/-3", "above_valence_band_eV": 5.27, "below_conduction_band_eV": 0.5}, {"charges": "-3/-4", "above_valence_band_eV": 5.43, "below_conduction_band_eV": 0.34}], "formation_energy_with_fermi_level_at_valence_band_top_eV": {"+2": 2.2, "+1": 2.21, "0": 3.83, "-1": 8.12, "-2": 12.51, "-3": 17.78, "-4": 23.21}, "formation_energy_with_fermi_level_in_mid_gap_eV": 3.83, "growth_for_these_energies": {"chemical_potentials_from_elements_at_0_K_eV": {"Ti": -3.98, "C": 0.0}, "in_equilibrium_with": ["the phases into which the crystal would decompose, in its place", "elemental C", "solid Ti₈N₉ from our own calculations"]}, "unpaired_electrons": {"+2": 0, "+1": 1, "0": 0, "-1": 1, "-2": 0, "-3": 1, "-4": 0}, "capture_of_a_carrier": {"charge_before": 1, "captures": "electron", "zero_phonon_line_eV": 4.16, "relaxation_energy_eV": 1.06, "mean_phonon_energy_meV": 66, "huang_rhys_factor": null, "classical_barrier_to_nonradiative_capture_eV": 2.27, "emission_peak_if_radiative_eV": 3.1, "emission_width_at_300_K_eV": 0.67}}, "structure": {"cell": {"a": 5.469, "b": 13.925, "c": 4.85}, "sites": [["Si", "8b", 0.0971, 0.2023, 0], ["C", "4a", 0, 0, 0.0489], ["N", "8b", 0.0286, 0.0856, 0.0551], ["N", "8b", 0.1257, 0.2281, 0.6543]], "relaxed_in": "r²SCAN", "starting_structure": "a calculated one from the Materials Project"}, "ground_state": {"method": "r²SCAN", "program": "our DFT code", "energy_above_hull_meV_per_atom": 85, "magnetic_order": "none"}, "notes_on_the_results": {"notes": ["Aligned by the mean electrostatic potential, HSE06's valence-band top lies 0.60 eV below r²SCAN's, and its conduction-band bottom 0.24 eV above r²SCAN's, whose gap is 4.93 eV with the supercell's settings. Unless it is said below, a deep level stays put while those edges move, so its depth changes by that edge's shift.", "The formation energies and levels are from single points in our DFT code with r²SCAN, at the same k-point, on the structures that VASP relaxed: the perfect cell's and the defect's at charges of +2, +1, 0, −1, −2, −3 and −4. The elements' energies are our DFT code's too, as the chemical potentials are. The structures, the spins, the orbitals that decide which states count, the changes in the larger supercell and the relaxation that follows a capture are VASP's. So are r²SCAN's own gap and band edges above, and the energy by which the perfect crystal traps a carrier, which therefore compares only roughly with the energies here.", "With r²SCAN, VASP also relaxed the states that are stable or nearly so in a larger supercell, of 168 atoms whose images lie 13.9 Å apart, and corrected them likewise. That changed their energies by −0.08 eV at +2, −0.21 eV at +1, −0.13 eV at 0, −0.12 eV at −1, −0.02 eV at −2, −0.06 eV at −3 and −0.03 eV at −4. The results include those changes, while the structures, the relaxation that follows a capture and any other state's energy are the first cell's. Counting from the valence-band top, the first cell alone gave (+2/+1) at 0.15 eV; (+1/0) at 1.53 eV; (0/−2) at 4.28 eV; (−2/−3) at 5.32 eV; (−3/−4) at 5.40 eV. A still larger cell might move (+2/+1), (−1/−2) and the formation energy by up to as much again, either way.", "At a charge of 0, it has 2 N at 1.75 to 1.77 Å, where C had 2 N at 1.20 Å, and lies 1.2 Å off the site, and 2 N atoms have moved 0.6 to 0.7 Å towards the defect's site. At a charge of −1, with one unpaired electron and 68% of the atoms' spin on one C, one N and one Ti, it has 2 N at 1.78 Å, where C had 2 N at 1.20 Å, and lies 1.2 Å off the site, and 2 N atoms have moved 0.6 to 0.7 Å towards the defect's site. At a charge of +1, with one unpaired electron and 86% of the atoms' spin on two N and one Ti, it has 2 N at 1.73 to 1.83 Å, where C had 2 N at 1.20 Å, and lies 1.8 Å off the site, and one N atom has moved 0.8 Å off its site. At a charge of +2, it has 2 N at 1.78 to 1.83 Å, where C had 2 N at 1.20 Å, and lies 2.1 Å off the site, and one N atom has moved 0.9 Å off its site. At a charge of −2, it has 2 N at 1.77 to 1.82 Å and 1 C at 2.10 Å, where C had 2 N at 1.20 Å, and lies 1.3 Å off the site.", "By these energies the crystal can't form from N₂ at 1000 K and 1 bar (−1.03 eV for N), so, of the growths that its competing phases allow, the one that needs the least of that gas is taken, whether or not it is the best. These energies put the crystal 82 meV per atom above its competing phases of other formulas, so it is taken as level with them, which narrows the chemical potentials' range or fixes them.", "At a charge of +1 the defect can capture an electron from the conduction-band bottom, which frees 4.16 eV. The atoms then move, by 13.5 amu^½ Å in mass-weighted distance, and give 1.06 eV to phonons, so the emission peaks at 3.10 eV. Of that relaxation, 0.26 eV is the correction for the cell's size, mostly for the ions' polarisation beyond it. The motion and its forces are only those within the cell. By the forces that set off that motion, the phonons' mean energy is 66 meV, and so the Huang–Rhys factor is 16. That makes the band 0.62 eV wide at half its height in the cold, and 0.67 eV at 300 K. The two states' parabolas cross 2.3 eV up, which is the classical barrier to capture without light. Any error in HSE06's gap passes into these energies. Stiff modes rule the phonons' mean energy, and far softer ones the atoms' motion, so that Huang–Rhys factor can't be trusted. This isn't the light of a transition within Ti's own d or f shells, which wasn't calculated. The electron is taken from its band's edge, though by this method it first traps itself in this crystal, by 1.38 eV, which would lower the zero-phonon line by as much. In our tests in GaN, this method's emission peaks were 0.15 to 0.9 eV too low.", "Where Ti has a partly filled d or f shell, its levels are less sure, since r²SCAN misplaces such a shell. That near the valence-band top, and at so high a charge, (+2/+1) may not lie in the gap at all, given the error of the correction for the cell's size.", "No growth is in equilibrium with so unstable a crystal. Its own atoms' chemical potentials are on average 0.08 eV higher than those that are used, and one element's may be many times that, which would shift the formation energies, but not the levels. The supercell's shape and volume were held, and the strain around this Ti reaches its images, so the formation energies may be too high or too low.", "The size correction reaches 4.2 eV in the first supercell, so the energy at a charge of −3 and −4 is less sure. The level (+2/+1) lies inside r²SCAN's own valence band, and would leave the gap if it moved with that edge to HSE06's. By this method, the last hole at a charge of +2 is bound hardly more deeply, if at all, than one that traps itself in the perfect crystal, which gains 0.30 eV with its self-interaction avoided. So it may belong or pass to the host, and that charge may not be stable. By this method, the last electron at a charge of −1, −2, −3 and −4 is bound hardly more deeply, if at all, than one that traps itself in the perfect crystal, which gains 1.38 eV with its self-interaction avoided. So it may belong or pass to the host, and those charges may not be stable. The charges −1 and −3 are stable by 0.08 eV at most, which is within this method's error, so they may not all be stable. Its structure at a charge of −3 and −4 isn't described here, and may differ by bonds that are broken or made. Each charge's spin was chosen at a k-point that splits degenerate levels, and in PBEsol unless another came close there, so a higher one may be the true one. At a charge of +2 it has moved so far that it is really an interstitial beside a vacancy. An electron that might trap itself beside it wasn't sought. This Ti has no valence electron left to give once the defect's charge is 0, so at +2 the further holes are on the host's atoms. Only the nearest neighbours are listed, so longer bonds may be left out. HSE06 often makes so wide a gap too narrow, by a few tenths of an eV or, in the widest, by over 2 eV, so levels may lie further from one edge or both than is given, and one just inside the true gap may be missed. The edges' error also passes into the formation energies of charged states, and of those with a shallow or localised carrier."]}, "run_times": {"this_property": ["Our DFT code, r²SCAN single point, 9 runs: from 8 s (14 atoms, 75 k-points) to 71 s (84 atoms, 1 k-point, spin-polarised, charged cell) on 4 vCPUs, summing to 5.7 min.", "Our DFT code, HSE06 single point with band energies (14 atoms, 36 k-points, bands at 5 k-points): 26 s on 16 vCPUs (AMD EPYC).", "Our DFT code, r²SCAN single point with band energies (14 atoms, 144 k-points, bands at 4 k-points): 12 s on 4 vCPUs (AMD EPYC).", "Our DFT code, r²SCAN DFPT Γ-point phonons, permittivity and Born charges with their ground state (14 atoms, 75 k-points, further k-points of its own for the field's response): 12 s on 16 vCPUs (AMD EPYC).", "pydefect, finite-size charge corrections, 41 runs: 2 to 3 s each on 4 vCPUs, summing to 1.7 min.", "Its runs, timed or not, include those on the perfect crystal, and any on an element, but not those behind its hull of competing phases."]}}